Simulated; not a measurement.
{"formula": "CaYPuO6", "space_group": "P-31c", "property": "orbital make-up of the electronic states", "method": {"name": "r²SCAN+U (U = 1 eV on Pu), with Löwdin's projections of the states", "program": "dft", "known_error": "We haven't tested it with a U on an f shell, and without a U another choice of orbitals often changes a share by 10 to 60% of itself, and typically moves a centre by 0.1 eV, or by 0.3 for an early metal's d and 0.7 for a metal's p."}, "notes": ["The DFT code projects the states on free atoms' orbitals, made orthogonal by Löwdin's method, and our own script averages over energy, so counts and shares are approximate.", "A shell's centre is the mean energy of the middle 80% of its filled states, over all its element's atoms, and its marks are the means around their 10% and 90% points. Its count includes its share of the bonds, so a formally empty shell has one too.", "What a shell has below the lowest energy that is counted, as in the 2s bands of N, O and F, is left out, so its count can be short.", "Energies are from the valence-band top, and states are counted down to −12 eV. A shell may have gaps between its marks, so its centre is a mean and needn't be a level. Weight in a distant band can pull a mark far out, and the centre too.", "The U lowers the filled states of the shell that it acts on and raises the empty ones, so these figures depend on its size.", "In reality the 5f states of Pu are much changed by spin–orbit coupling and by correlation, which are left out, so their figures are only a rough guide.", "The shares of the highest filled and the lowest empty state are means over any states that are degenerate with them. Those within 0.3 eV can differ, since a flatter band nearby can outweigh that state.", "The rest of the states lies in shells that aren't named, such as most elements' outer s, or in no orbital, as between the atoms. Most metals' empty p shells aren't projected on, so their neighbours' counts and shares take in part of that weight.", "The empty d shell of Ca is projected on for the shares, and not for the counts.", "The d shells of Ca, Y and Pu are wide enough to take in part of the neighbours' states, so their weight in the filled states can be too high.", "The remaining notes are on the crystal's structure and ground state.", "With spin–orbit coupling a gap in r²SCAN+U is usually too narrow, so it needn't be nearer the real one than the gap without.", "r²SCAN+U can choose the wrong magnetic order, or give one to a crystal that really has none."], "caution": "The crystal's structure or ground state is in some doubt; see the notes after the results.", "values": {"filled_shells": {"Y 4d": {"electrons_per_atom": 1.1, "centre_eV": -2.24, "lower_mark_eV": -3.5, "upper_mark_eV": -0.6}, "Pu 6d": {"electrons_per_atom": 1.6, "centre_eV": -3.16, "lower_mark_eV": -3.6, "upper_mark_eV": -2.2}, "Pu 5f": {"electrons_per_atom": 4.7, "centre_eV": -1.75, "lower_mark_eV": -2.8, "upper_mark_eV": -0.6}, "O 2p": {"electrons_per_atom": 4.7, "centre_eV": -1.89, "lower_mark_eV": -3.4, "upper_mark_eV": -0.4}}, "shares_within_0.3_eV_of_the_valence_band_top_percent": {"O 2p": 85, "Pu 5f": 6, "Ca 3d": 1, "Y 4d": 1, "the rest": 6}, "shares_within_0.3_eV_of_the_conduction_band_bottom_percent": {"Pu 5f": 77, "O 2p": 18, "Y 4d": 1, "Ca 3d": 1, "the rest": 2}, "shares_of_the_highest_filled_state_percent": {"O 2p": 93, "Pu 5f": 3, "the rest": 4}, "shares_of_the_lowest_empty_state_percent": {"Pu 5f": 81, "O 2p": 13, "Y 4d": 2, "Ca 3d": 1, "the rest": 2}, "other_spins_edge_below_the_valence_band_top_eV": 0.11, "other_spins_edge_above_the_conduction_band_bottom_eV": 0.2, "top_and_bottom_have_opposite_spins": false}, "structure": {"cell": {"a": 5.724, "c": 9.383}, "sites": [["Ca", "2b", 0, 0, 0], ["Y", "2c", "1/3", "2/3", 0.25], ["Pu", "2d", "2/3", "1/3", 0.25], ["O", "12i", 0.034, 0.3748, 0.6362]], "relaxed_in": "r²SCAN+U (U = 1 eV on Pu)", "starting_structure": "a calculated one from the Alexandria database"}, "ground_state": {"method": "r²SCAN+U", "program": "dft", "energy_above_hull_meV_per_atom": 111, "magnetic_order": "ferromagnetic", "kind_of_order_is_decided_in_this_method": false}, "notes_on_the_results": {"notes": ["The remaining notes are on the crystal's structure and ground state.", "The ground state's moments on plutonium are the spins alone, without the orbital moments that spin–orbit coupling brings. The real moments on plutonium, and their order, may be quite different, or they may vanish.", "The magnetic order is undecided, since the lowest states are too close to rank with confidence.", "The gap depends on the order: in r²SCAN+U and on the same k-points, another state, with opposed spins and no net moment, has a gap that is 0.06 eV wider.", "The electrons with a U may settle in several states, and this is the lowest that a search found in this cell."]}, "run_times": {"this_property": ["r²SCAN+U single point with density of states, 2 runs (18 atoms, 75 k-points, 726-point k-mesh for the density of states, spin-polarised): 18 to 20 s each on 16 vCPUs (AMD EPYC).", "Of these, the runs added for the analysis of the shells (methods run: r²SCAN+U) used 4.8 vCPU-minutes.", "Of these, the runs added for the analysis of the band edges (methods run: r²SCAN+U) used 5.3 vCPU-minutes.", "A calculation may also rest on runs that weren't added for it."]}}